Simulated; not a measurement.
{"material": "amorphous SiO₂/largely crystalline HfO₂ with an oxide layer of 50% Ca and 50% La, at 3.6×10¹⁴ cations/cm²", "family": "thinner and thicker dipole layers between amorphous silica and largely crystalline hafnia", "design": {"dopant": "Ca", "codopant": "La", "share": 50, "cations": 4}, "added_cations_1e14_per_cm2": {"Ca": 1.81, "La": 1.81}, "method": "Learned potentials made this structure. NEP89 quenched the two films, and PET-MAD relaxed them, and then, with every mass set to 25 u, melted the middle of the stack at 5000 K, held it at 3200 K for 4.5 ps, cooled it to 1400 K in 9 ps and then to 100 K, and relaxed it. r²SCAN at 500 eV (PAW, Γ point, dipole correction) then relaxed it for up to 12 steps, towards 0.12 eV/Å. Atoms tagged 0 stayed where the potentials put them, and those tagged 2 moved as one body. The undoped stacks' and crystalline oxides' values were calculated beforehand in the DFT code, with the same PAW files. A threshold shift is the vacuum step of a blank, which is the same stack with a layer of HfO₂, less this stack's. The blank's layer has as many cations as this one. What HSE06 adds to the blank is taken from a blank with eight. No cell was tested for whether bonds still join the silica to the hafnia.", "check_against_measurements": "At this dose the method failed its check. With La, Al and Y, mean shifts from the blank were 0.165 V off, where predicting no shift gives 0.166, though the three came out in the measured order. From the stack with no layer, which wasn't the check's zero, they were 0.05 V off. The measured values were interpolated or scaled from other doses, and the other elements and quantities are unchecked at this one. No measured shift was compared for Ca. Measured with La alone, in other stacks: −55 mV for each 10¹⁴/cm² (Suarez-Segovia et al., IEEE Electron Device Letters), and −0.35 V from a cap of unknown dose (Sato et al., VLSI Symposium 2008).", "limits": "There is no silicon channel, gate metal or fixed charge, and the layer was put at the interface by hand. The potentials have no explicit long-range electrostatics. PET-MAD's energies favour large dipoles more than r²SCAN's do, so it probably exaggerates differences between layers. The slab's free faces can set its gap. The melt's height is fixed by an assumed volume for each oxide, which the added thickness mostly repeats.", "note": "This is one small glass. Its step scatters from glass to glass by 0.6 to 1.2 V, depending on the layer, so only the mean of many is a prediction. A state's shares are as the DFT code divides it among the atoms, and another division would give other shares.", "zero_of_the_shifts": "The blank only adds HfO₂ to HfO₂, which should shift nothing, yet its vacuum step lies 0.21 ± 0.05 V from that of the stack with no layer, for an unknown cause. So the zero of these shifts is unsure by about that much, and those from the blank were mostly more negative than the measured ones.", "threshold_shift_of_all_cells_V": {"mean": -0.35, "standard_error": 0.078, "cells": 127, "mean_from_the_stack_with_no_layer": -0.136}, "r2SCAN": {"vacuum_step_hafnia_less_silica_eV": -0.729, "slab_gap_eV": 3.525, "highest_filled_state_shares": {"Si": 0.0, "O": 0.94, "Hf": 0.05, "Ca": 0.0, "La": 0.0}, "lowest_empty_state_shares": {"Si": 0.0, "O": 0.47, "Hf": 0.47, "Ca": 0.02, "La": 0.04}, "threshold_shift_V": -0.503, "largest_force_left_eV_per_angstrom": 1.102, "dopants": {"Ca": {"effective_coordination_number": 4.6, "oxygen_bond_angstrom": 2.323, "share_of_its_oxygens_on_Si": 0.6, "share_of_its_oxygens_on_Hf": 0.8}, "La": {"effective_coordination_number": 5.05, "oxygen_bond_angstrom": 2.379, "share_of_its_oxygens_on_Si": 0.6, "share_of_its_oxygens_on_Hf": 0.6}}, "Si_O_Si_bridges": 42, "oxygens_on_one_Si": 12, "O_O_bonds": 0}, "structure_from_the_learned_potentials": {"cell_angstrom": [10.5, 10.5, 28.0], "elements": "Si Si O O Si O Si O Si Si O O O O O O Si O O Si O O Si O O O O O Si O O O O Si O O Si Si O O Si O Si Si O O Si Si O O O O O O Si O O O O O O O Si O O Si O Si Si O O Si O O O Hf Hf O Hf Hf O Hf Hf O O O O O O Hf O O O O O O O O O Hf Hf O O O Hf Hf O O O Hf O O O O Hf O Hf O O Hf Hf O Hf Hf Hf Hf O O O O O Hf O Hf O O O O O Hf O O O Hf O Ca O O La La Ca O O", "tags": "101011110001111000100001101100000001100111100011101010011100011000010001112212221112122122111221222121121112122221211122121121211122221121211122111111111", "positions_angstrom": [[10.156, 1.906, 12.435], [3.743, 7.962, 6.258], [8.985, 6.718, 13.055], [6.683, 7.696, 8.153], [9.248, 5.695, 11.789], [1.176, 7.728, 9.599], [5.742, 8.422, 11.2], [2.717, 5.618, 9.302], [7.82, 4.75, 7.311], [2.595, 2.684, 7.588], [5.491, 1.182, 6.424], [2.768, 6.568, 12.283], [6.31, 2.621, 11.591], [6.168, 9.747, 10.329], [1.131, 6.519, 14.841], [7.615, 5.301, 8.83], [2.109, 6.927, 8.568], [10.08, 1.79, 8.424], [6.172, 6.993, 10.512], [6.416, 6.373, 9.038], [4.412, 10.348, 8.386], [3.906, 3.559, 7.907], [4.159, 0.345, 6.85], [1.587, 9.326, 15.362], [6.444, 8.432, 12.672], [9.396, 4.462, 7.148], [4.376, 1.261, 10.645], [4.138, 8.563, 11.298], [6.806, 7.455, 6.541], [1.114, 6.364, 7.436], [6.284, 1.548, 8.921], [2.072, 2.208, 9.024], [2.573, 7.153, 5.406], [4.028, 4.717, 9.028], [5.128, 5.672, 8.375], [0.204, 2.353, 10.971], [10.04, 7.789, 9.672], [6.64, 1.864, 7.355], [7.368, 5.939, 6.286], [0.541, 2.347, 13.721], [0.612, 9.792, 11.414], [0.087, 4.882, 11.992], [0.743, 7.945, 15.454], [9.496, 8.738, 6.613], [3.752, 9.564, 5.958], [1.523, 3.654, 6.914], [3.104, 8.097, 12.482], [0.699, 1.623, 9.612], [4.424, 4.008, 10.408], [0.493, 5.216, 5.218], [7.97, 4.677, 11.73], [6.892, 3.44, 7.078], [8.619, 2.289, 12.711], [9.544, 8.254, 8.174], [1.056, 6.641, 5.844], [9.328, 6.515, 10.337], [9.85, 8.877, 10.901], [1.07, 0.117, 10.102], [3.296, 7.754, 7.822], [2.926, 1.389, 6.697], [8.011, 1.134, 6.958], [10.242, 0.241, 12.454], [4.711, 2.701, 11.345], [10.473, 7.84, 5.661], [5.292, 7.533, 5.926], [9.605, 1.288, 6.93], [10.063, 10.273, 6.548], [5.312, 0.437, 9.61], [0.107, 3.94, 6.21], [7.954, 8.522, 6.071], [10.096, 2.412, 5.822], [7.394, 3.394, 12.531], [0.518, 2.405, 19.21], [8.264, 8.177, 17.971], [1.877, 4.111, 20.965], [8.597, 0.61, 22.347], [10.023, 2.62, 15.465], [4.595, 7.616, 20.771], [3.35, 0.612, 22.356], [6.011, 2.361, 21.246], [0.584, 5.818, 19.174], [9.754, 0.896, 18.685], [7.03, 2.144, 17.372], [9.848, 4.114, 20.761], [8.533, 2.823, 18.526], [9.846, 0.613, 20.764], [4.646, 2.365, 22.723], [3.217, 9.133, 18.467], [4.596, 0.616, 20.768], [0.764, 5.862, 21.246], [3.165, 4.269, 15.166], [5.748, 9.298, 19.06], [8.171, 2.015, 15.8], [9.845, 7.613, 20.761], [1.876, 7.614, 20.966], [3.829, 2.907, 12.67], [9.894, 2.364, 22.721], [7.454, 9.363, 22.77], [7.453, 5.858, 22.775], [5.732, 7.969, 14.621], [6.011, 9.362, 21.248], [6.9, 6.437, 14.988], [3.894, 8.315, 13.898], [2.203, 2.362, 22.782], [1.656, 9.971, 17.261], [6.918, 9.347, 17.209], [0.959, 7.778, 17.133], [2.204, 9.363, 22.781], [5.623, 0.636, 17.0], [3.348, 7.612, 22.358], [7.126, 0.612, 20.955], [4.596, 4.119, 20.771], [1.876, 0.612, 20.968], [0.504, 3.619, 16.89], [0.763, 2.362, 21.25], [5.804, 3.751, 16.976], [9.978, 7.458, 18.49], [5.923, 5.947, 19.137], [9.895, 9.358, 22.721], [8.6, 7.608, 22.348], [10.04, 4.166, 18.534], [7.452, 2.36, 22.77], [4.426, 0.465, 18.623], [4.5, 7.57, 18.567], [0.762, 9.361, 21.249], [8.828, 6.16, 15.096], [7.126, 4.112, 20.956], [0.337, 9.542, 18.956], [3.551, 5.77, 18.153], [2.895, 1.019, 17.557], [7.122, 7.61, 20.963], [3.348, 4.112, 22.357], [9.895, 5.859, 22.718], [8.599, 4.109, 22.346], [9.355, 5.815, 17.303], [5.307, 8.004, 16.772], [4.646, 5.863, 22.732], [7.922, 0.377, 18.118], [2.203, 5.863, 22.777], [4.907, 4.373, 18.622], [5.513, 2.318, 19.107], [0.121, 0.795, 16.884], [4.648, 9.364, 22.727], [6.009, 5.86, 21.254], [6.629, 3.705, 13.892], [8.613, 8.993, 13.26], [7.019, 9.353, 15.194], [1.76, 9.058, 12.255], [2.009, 4.682, 13.079], [4.787, 2.909, 14.834], [1.93, 5.39, 16.607], [9.437, 4.351, 14.796], [9.644, 8.124, 15.2]]}, "structure_after_r2SCAN": {"cell_angstrom": [10.5, 10.5, 28.0], "elements": "Si Si O O Si O Si O Si Si O O O O O O Si O O Si O O Si O O O O O Si O O O O Si O O Si Si O O Si O Si Si O O Si Si O O O O O O Si O O O O O O O Si O O Si O Si Si O O Si O O O Hf Hf O Hf Hf O Hf Hf O O O O O O Hf O O O O O O O O O Hf Hf O O O Hf Hf O O O Hf O O O O Hf O Hf O O Hf Hf O Hf Hf Hf Hf O O O O O Hf O Hf O O O O O Hf O O O Hf O Ca O O La La Ca O O", "tags": "101011110001111000100001101100000001100111100011101010011100011000010001112212221112122122111221222121121112122221211122121121211122221121211122111111111", "positions_angstrom": [[10.176, 2.151, 12.38], [3.743, 7.962, 6.258], [8.981, 7.364, 12.905], [6.683, 7.696, 8.153], [9.102, 6.057, 11.936], [1.127, 7.661, 9.618], [5.688, 8.418, 11.156], [2.716, 5.62, 9.337], [7.82, 4.75, 7.311], [2.595, 2.684, 7.588], [5.491, 1.182, 6.424], [2.686, 6.596, 12.418], [6.361, 2.939, 11.632], [6.144, 9.692, 10.236], [0.978, 7.769, 14.757], [7.615, 5.301, 8.83], [2.109, 6.927, 8.568], [10.08, 1.79, 8.424], [6.118, 6.967, 10.514], [6.416, 6.373, 9.038], [4.412, 10.348, 8.386], [3.906, 3.559, 7.907], [4.159, 0.345, 6.85], [1.729, 10.54, 15.078], [6.391, 8.645, 12.58], [9.396, 4.462, 7.148], [4.505, 1.274, 10.683], [4.078, 8.504, 11.288], [6.806, 7.455, 6.541], [1.114, 6.364, 7.436], [6.284, 1.548, 8.921], [2.072, 2.208, 9.024], [2.573, 7.153, 5.406], [4.028, 4.717, 9.028], [5.128, 5.672, 8.375], [0.224, 2.559, 10.875], [9.99, 7.87, 9.708], [6.64, 1.864, 7.355], [7.368, 5.939, 6.286], [0.655, 2.807, 13.451], [0.655, 9.922, 11.43], [-0.054, 5.226, 11.972], [0.709, 9.274, 15.199], [9.496, 8.738, 6.613], [3.752, 9.564, 5.958], [1.523, 3.654, 6.914], [3.064, 8.124, 12.54], [0.69, 1.673, 9.603], [4.314, 3.988, 10.424], [0.493, 5.216, 5.218], [7.853, 5.013, 12.278], [6.892, 3.44, 7.078], [8.619, 2.443, 12.611], [9.544, 8.254, 8.174], [1.056, 6.641, 5.844], [9.093, 6.723, 10.38], [9.888, 9.076, 10.832], [1.141, 0.213, 10.114], [3.296, 7.754, 7.822], [2.926, 1.389, 6.697], [8.011, 1.134, 6.958], [10.339, 0.497, 12.385], [4.82, 2.718, 11.364], [10.473, 7.84, 5.661], [5.292, 7.533, 5.926], [9.605, 1.288, 6.93], [10.063, 10.273, 6.548], [5.33, 0.426, 9.592], [0.107, 3.94, 6.21], [7.954, 8.522, 6.071], [10.096, 2.412, 5.822], [7.369, 3.527, 12.788], [0.513, 3.672, 18.89], [8.3, 9.508, 17.724], [1.908, 5.416, 20.615], [8.628, 1.914, 21.997], [10.778, 3.773, 15.249], [4.626, 8.92, 20.422], [3.381, 1.917, 22.006], [6.042, 3.666, 20.896], [0.644, 7.166, 18.875], [9.793, 2.192, 18.324], [7.354, 3.432, 16.409], [9.878, 5.419, 20.411], [8.598, 4.203, 17.846], [9.877, 1.917, 20.415], [4.677, 3.67, 22.373], [3.309, 10.413, 18.218], [4.627, 1.92, 20.419], [0.794, 7.167, 20.897], [2.379, 4.274, 14.54], [5.843, 10.613, 18.674], [8.93, 3.084, 15.339], [9.876, 8.918, 20.412], [1.907, 8.918, 20.616], [3.912, 2.844, 12.654], [9.925, 3.669, 22.371], [7.485, 10.668, 22.42], [7.484, 7.162, 22.426], [5.826, 8.594, 14.58], [6.042, 10.667, 20.899], [7.149, 7.314, 15.054], [3.865, 8.356, 13.954], [2.234, 3.667, 22.432], [1.802, 11.164, 17.02], [6.984, 10.57, 16.802], [0.891, 9.214, 16.867], [2.235, 10.667, 22.431], [5.793, 1.878, 16.526], [3.379, 8.917, 22.008], [7.156, 1.916, 20.605], [4.627, 5.424, 20.421], [1.907, 1.917, 20.618], [0.949, 5.061, 16.732], [0.794, 3.666, 20.9], [5.653, 4.832, 16.465], [9.998, 8.759, 18.236], [5.964, 7.213, 18.784], [9.926, 10.663, 22.371], [8.63, 8.913, 21.998], [10.199, 5.488, 18.169], [7.483, 3.664, 22.42], [4.666, 1.787, 18.249], [4.502, 8.757, 18.271], [0.793, 10.666, 20.9], [9.182, 7.182, 14.963], [7.157, 5.417, 20.606], [0.402, 10.871, 18.682], [3.674, 6.955, 17.641], [3.218, 2.202, 16.939], [7.153, 8.914, 20.613], [3.379, 5.416, 22.007], [9.926, 7.164, 22.368], [8.63, 5.414, 21.996], [9.375, 7.11, 17.09], [5.368, 9.154, 16.542], [4.676, 7.167, 22.383], [8.032, 1.723, 17.477], [2.234, 7.167, 22.427], [5.052, 5.574, 18.196], [5.584, 3.583, 18.742], [0.477, 2.128, 16.691], [4.678, 10.669, 22.377], [6.04, 7.164, 20.904], [6.557, 3.451, 14.191], [8.405, 9.7, 12.997], [6.926, 10.231, 14.778], [1.776, 9.16, 12.266], [2.081, 4.507, 12.106], [4.248, 3.091, 14.922], [2.407, 6.413, 15.656], [9.792, 5.39, 14.674], [9.63, 9.384, 14.851]]}, "run_times": ["melt and quench of 2 cells with the learned potential PET-MAD, 64 runs (153 atoms): 2,078 to 5,791 s each on 4 vCPUs (AMD EPYC, Intel Xeon).", "r²SCAN relaxation, 127 runs (153 atoms): 92 to 796 s each on 16 vCPUs (AMD EPYC, Intel Xeon).", "HSE06 single point, 4 runs (153 atoms): 467 to 1,190 s each on 16 vCPUs (AMD EPYC, Intel Xeon)."]}